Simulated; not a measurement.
{"formula": "Li2CuPdO4", "space_group": "P2/m", "property": "effective masses", "method": {"name": "r²SCAN without spin–orbit coupling or phonons, as the bare bands' conductivity masses, averaged over each edge's carriers at 300 K", "program": "The DFT code and BoltzTraP2 26.3.1", "known_error": "We have no test on magnets or on bands as narrow as its holes', whose masses depend strongly on the functional, and whose real carriers often hop as small polarons."}, "notes": ["A carrier's mass is the harmonic mean over directions.", "The distance to the next band is the least at one k-point, among the states within 0.1 eV of the edge.", "The masses are averaged over magnetic domains.", "The moments are held in their order, which a real crystal may have lost at 300 K. Another order, even of nearly the same energy, can halve or double a heavy mass.", "The magnetic cell is 4 times as large as the crystal's primitive cell. That folds the bands, so the next band can be the same one, brought from another wavevector.", "The remaining notes are on the crystal's structure and ground state.", "r²SCAN binds monovalent Cu in oxides too weakly against divalent Cu and the metal, by about 0.1 eV for each Cu atom in our test against measurement. So it makes Cu₂O unstable against CuO and Cu, though the real one is stable.", "r²SCAN can choose the wrong magnetic order, or give one to a crystal that really has none."], "caution": "Some of these results are doubtful; see the notes after them.", "values": {"electron_mass_mₑ": 0.84, "electron_masses_by_direction_mₑ": {"at 2° from the normal to the bc plane": 0.54, "at 2° from c": 0.99, "along b": 1.4}, "electron_density_of_states_mass_mₑ": 0.88, "effective_density_of_conduction_states_at_300_K_per_cm3": 2.1e+19, "distance_to_the_next_conduction_band_of_its_spin_eV": 0.13, "hole_mass_mₑ": 4.6, "hole_masses_by_direction_mₑ": {"at 3° from [101]": 3.1, "along b": 3.5, "at 7° from [10−1]": 22}, "hole_density_of_states_mass_mₑ": 6.0, "effective_density_of_valence_states_at_300_K_per_cm3": 3.7e+20, "distance_to_the_next_valence_band_of_its_spin_eV": 0.06}, "structure": {"cell": {"a": 5.293, "b": 2.882, "c": 5.653, "beta": 118.64}, "sites": [["Li", "1a", 0, 0, 0], ["Li", "1h", 0.5, 0.5, 0.5], ["Cu", "1c", 0, 0, 0.5], ["Pd", "1e", 0.5, 0.5, 0], ["O", "2m", 0.4473, 0, 0.2202], ["O", "2n", 0.0682, 0.5, 0.7574]], "relaxed_in": "r²SCAN", "starting_structure": "a calculated one from the Alexandria database"}, "ground_state": {"method": "r²SCAN", "program": "dft", "energy_above_hull_meV_per_atom": 41, "magnetic_order": "antiferromagnetic"}, "notes_on_the_results": {"notes": ["The gap of these bands, 0.72 eV, is well under HSE06's, 2.18, but HSE06 can overstate the gaps of such compounds, so either may be the nearer.", "The remaining notes are on the crystal's structure and ground state.", "A non-collinear magnetic order, of which none was calculated, is likely to be lower.", "Without a U, the gap in r²SCAN of a compound with moments on an open d shell can be several times too narrow."]}, "run_times": {"this_property": ["r²SCAN single point with band energies, 6 runs (32 atoms, 144 k-points, spin-polarised): from 46 s (bands at 1 k-point) to 2.5 min (bands at 320 k-points) on 16 vCPUs (Intel Xeon), summing to 9.9 min.", "BoltzTraP2, band interpolation and Boltzmann transport (32 atoms, 10 bands, 621 irreducible k-points): 14 s on 4 vCPUs (Intel Xeon).", "Together these used 2.7 vCPU-hours."]}}